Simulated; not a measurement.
{"formula": "Y3IrO6", "space_group": "R-3", "property": "point defect", "of": {"defect": "interstitial H"}, "method": {"name": "r²SCAN supercell at one k-point, searched from several starting structures in PBEsol, corrected for its size, and set against HSE06's band edges", "program": "VASP 6.6.1, with our DFT code for the band edges and the permittivity, and pydefect 0.10.1 for the correction", "known_error": "Hydrogen's levels were 0.07 eV from measured ones on average in eight semiconductors, though in wide gaps it came out deep where a shallow state is also seen; formation energies were 0.5 eV off for Schottky and Frenkel pairs, nearly all in halides, and a like calculation of neutral oxygen vacancies was 0.8 eV off."}, "notes": ["Charges from +1 to −1 were calculated, in a supercell of 60 atoms whose images lie 9.7 Å apart. There, at one mean-value k-point, away from Γ, VASP relaxed 13 defect structures with PBEsol, and then, with r²SCAN, the best at each charge that the defect held. A relaxation stops, often at its first step in the second functional, once it is predicted to gain under 4 meV more in the first or 8 meV in the second, and that gain is counted. One that runs out of steps may have up to 50 meV left. The size correction (after Kumagai and Oba) uses a static permittivity of 13.2 to 13.6 by axis.", "Only its likeliest places were calculated, so a lower one may have been missed. Only the nearest neighbours are listed, so longer bonds may be left out. In such a compound of Ir, HSE06's gap may be too wide as well as too narrow, and the levels' depths err with it. The edges' error also passes into the formation energies of charged states, and of those with a shallow or localised carrier.", "The remaining notes are on the crystal's structure and ground state.", "In our tests on compounds of Rh, Ir, Pd, Pt or Au with oxygen or a halogen, the gap in r²SCAN was typically 30 to 50% narrower than HSE06's, which may itself be too wide.", "With spin–orbit coupling a gap in r²SCAN is usually too narrow, so it needn't be nearer the real one than the gap without."], "values": {"host_band_gap_eV": 3.85, "stable_charges": [1, -1], "transition_levels": [{"charges": "+1/-1", "above_valence_band_eV": 1.7, "below_conduction_band_eV": 2.15}], "formation_energy_with_fermi_level_at_valence_band_top_eV": {"+1": 0.61, "0": 2.94, "-1": 4.02}, "formation_energy_with_fermi_level_in_mid_gap_eV": 2.09, "growth_for_these_energies": {"favours_the_defect": "most", "chemical_potentials_from_elements_at_0_K_eV": {"H": -1.04}, "in_equilibrium_with": ["the phases into which the crystal would decompose, in its place", "elemental Ir", "solid Y₂O₃ from the Materials Project", "solid Y₂Ir₂O₇ from the Materials Project", "solid YO(OH) from the Materials Project"]}}, "structure": {"cell": {"a": 9.669, "c": 9.996}, "sites": [["Y", "18f", 0.0464, 0.267, 0.1865], ["Ir", "3a", 0, 0, 0], ["Ir", "3b", 0, 0, 0.5], ["O", "18f", 0.0305, 0.197, 0.8939], ["O", "18f", 0.0366, 0.2094, 0.4017]], "relaxed_in": "r²SCAN", "starting_structure": "a calculated one from the Alexandria database"}, "ground_state": {"method": "r²SCAN", "program": "our DFT code", "energy_above_hull_meV_per_atom": 78, "magnetic_order": "none"}, "notes_on_the_results": {"notes": ["Aligned by the mean electrostatic potential, HSE06's valence-band top lies 0.87 eV below r²SCAN's, and its conduction-band bottom 0.56 eV above r²SCAN's, whose gap is 2.42 eV with the supercell's settings. These values leave out spin–orbit coupling, which narrows the ground state's gap by 0.21 eV. Unless it is said below, a deep level stays put while those edges move, so its depth changes by that edge's shift.", "The level (+1/−1) takes more than one electron at once (negative U), and there the charge 0 lies 0.62 eV higher.", "At a charge of +1, it has 1 O at 0.99 Å. At a charge of −1, it has 4 Y at 2.24 to 2.53 Å and 6 O at 2.34 to 2.60 Å.", "These energies put the crystal 78 meV per atom above its competing phases of other formulas, so it is taken as level with them, which narrows the chemical potentials' range or fixes them. From H₂ gas at 1000 K and 1 bar, whatever else that would form, H⁺ costs 0.29 eV with the Fermi level at the valence-band top.", "H₂ and O₂ are taken as no richer than at 1000 K and 1 bar, and all else is at 0 K. Steam and hydrogen's other gaseous compounds are counted only as solids at 0 K, so in a crystal that hydrogen reduces easily the true formation energy is higher. No growth is in equilibrium with so unstable a crystal. Its own atoms' chemical potentials are on average 0.08 eV higher than those that are used, and one element's may be many times that, which would shift the formation energies, but not the levels."]}, "run_times": {"this_property": ["Our DFT code, r²SCAN single point (20 atoms, 54 k-points): 11 s on 4 vCPUs (Intel Xeon 6975P-C).", "Our DFT code, HSE06 single point with band energies (20 atoms, 54 k-points, bands at 1 k-point): 72 s on 16 vCPUs (AMD EPYC).", "Our DFT code, r²SCAN single point with band energies (20 atoms, 81 k-points, bands at 4 k-points): 7 s on 4 vCPUs (AMD EPYC).", "Our DFT code, r²SCAN DFPT Γ-point phonons, permittivity and Born charges with their ground state (20 atoms, 54 k-points, further k-points of its own for the field's response): 2.7 min on 4 vCPUs (Intel Xeon 6975P-C).", "pydefect, finite-size charge corrections, 13 runs: 2 to 3 s each on 4 vCPUs (AMD EPYC), summing to 34 s.", "Its runs, timed or not, include those on the perfect crystal, and any on an element, but not those behind its hull of competing phases."]}}